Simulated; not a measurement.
{"material": "Pd₂B on β-Ga₂O₃(100)", "family": "contacts to zinc oxide and gallium oxide", "design": {"semiconductor": "beta-Ga2O3", "face": "(100)", "contact": "Pd2B"}, "name": "Pd₂B on β-Ga₂O₃(100)", "semiconductor": "beta-Ga2O3", "semiconductor_face": "(100)", "contact": "Pd2B", "contact_structure": "relaxed from COD 1511294", "contact_space_group": "Pnnm", "spin": "none, so any magnetic order is left out", "terminating_element": null, "segregated_element": null, "method": "Periodic cells of alternating semiconductor and contact, each with two interfaces and its own orientation of the contact, which takes the strain. The learned potential PET-MAD chose each cell's endings and arrangement. The DFT code then relaxed all but the semiconductor's middle in r²SCAN (PAW, 480 eV). A barrier joins r²SCAN's Fermi level to the bulk's HSE06 band edges through the electrostatic potential in that middle. It and the interface energy are means of the cell's two interfaces. The interface energy is against the bulk semiconductor and the strained contact, whose strain energy is the learned potential's, at the chemical potentials given, which are in the middle of any range that is left free, and against the pure element for any added atoms. That with no reservoir has each cell at the potentials that favour it least, of those that the two crystals allow. A relaxation has settled once its forces are under 0.12 eV/Å and the next step promises under 0.03 eV, or once they are under 0.35 eV/Å and two steps have gained under 0.03 eV.", "check_against_measurements": {"summary": "This method failed its comparison with measurements on such contacts. Against published electron barriers of 28 contacts on ZnO and β-Ga₂O₃, it was 0.57 eV off (root mean square), and 0.28 eV too low on average. The difference between two contacts was 0.75 eV off, which is worse than the 0.25 eV of predicting none, as it makes barriers vary with the metal far more than measured ones do. Compounds and interface energies are unchecked. That comparison came before the search was made to favour stoichiometric faces, and a rerun of most of its cases was still worse than predicting none. The calculated gaps of ZnO and β-Ga₂O₃ are only 2.50 and 4.19 eV, against a measured 3.35 (as quoted in Allen's thesis, University of Canterbury, 2008) and 4.88 (as quoted by Mock et al., Physical Review B 96, 245205, 2017), so hole barriers are probably too low. So these values are this method's, and aren't known to be a real contact's.", "properties": {}}, "notes": ["every interface is clean and at 0 K; the search lets the outer 3 to 4 Å of each crystal mix, which for a reactive metal can take up most or all of the contact, as that may be only 11 Å thick", "the search is short and can miss the lowest arrangement, and the barriers have no image lowering or band bending", "the k-mesh is shifted to leave out the zone's centre, so states at a band's very edge aren't sampled; a negative barrier means that the Fermi level lies in the band, and its size is rough", "in choosing the cells, any more or less O than a stoichiometric face has was priced at whichever end of the semiconductor's range of chemical potentials favours it least"], "caution": "Some of these results are doubtful; see the notes after them.", "electron_barrier_eV": 0.78, "hole_barrier_eV": 3.4, "hse06_band_gap_eV": 4.19, "interface_energy_J_per_m2": 1.43, "interface_energy_with_no_reservoir_J_per_m2": 1.69, "values_are": "means over the cells", "cells_without_a_result": 0, "barrier_standard_error_eV": 0.19, "barrier_standard_error_is": "from the 0.27 eV by which such a contact's cells usually scatter", "chemical_potentials_against_the_elements_eV": {"Ga": -2.61, "O": -1.74, "Pd": -0.21, "B": -0.43}, "cells": [{"contact_face": "(011)", "contact_strains_percent": [-3.3, -3.6], "area_angstrom2": 52.9, "formula": "B16Ga48O72Pd40", "electron_barrier_eV": 0.78, "hole_barrier_eV": 3.4, "interface_energy_J_per_m2": 1.44, "k_mesh": [6, 4, 1], "largest_force_eV_per_angstrom": 0.021, "relaxation_settled": true, "thickest_mixed_layer_angstrom": 0.0, "contact_atoms": 56, "contact_atoms_over_3.6_angstrom_from_the_semiconductors": 41, "structure_from_the_learned_potential": {"lattice_angstrom": [[0.0, 5.808, 0.0], [-9.115, 0.0, 0.0], [3.449, 0.307, 38.134]], "species": ["Pd", "Pd", "Pd", "Pd", "B", "B", "B", "B", "Pd", "Pd", "Pd", "Pd", "Pd", "Pd", "Pd", "Pd", "O", "O", "O", "O", "O", "O", "Ga", "Ga", "Ga", "Ga", "Ga", "Ga", "O", "O", "O", "O", "O", "O", "Ga", "Ga", "Ga", "Ga", "Ga", "Ga", "O", "O", "O", "O", "O", "O", "O", "O", "O", "O", "O", "O", "Ga", "Ga", "Ga", "Ga", "Ga", "Ga", "O", "O", "O", "O", "O", "O", "Ga", "Ga", "Ga", "Ga", "Ga", "Ga", "O", "O", "O", "O", "O", "O", "O", "O", "O", "O", "O", "O", "Ga", "Ga", "Ga", "Ga", "Ga", "Ga", "O", "O", "O", "O", "O", "O", "Ga", "Ga", "Ga", "Ga", "Ga", "Ga", "O", "O", "O", "O", "O", "O", "O", "O", "O", "O", "O", "O", "Ga", "Ga", "Ga", "Ga", "Ga", "Ga", "O", "O", "O", "O", "O", "O", "Ga", "Ga", "Ga", "Ga", "Ga", "Ga", "O", "O", "O", "O", "O", "O", "Pd", "Pd", "Pd", "Pd", "Pd", "Pd", "Pd", "Pd", "B", "B", "B", "B", "Pd", "Pd", "Pd", "Pd", "Pd", "Pd", "Pd", "Pd", "B", "B", "B", "B", "Pd", "Pd", "Pd", "Pd", "Pd", "Pd", "Pd", "Pd", "B", "B", "B", "B", "Pd", "Pd", "Pd", "Pd"], "cartesian_positions_angstrom": [[-3.791, 2.937, -15.86], [-8.337, 2.946, -15.862], [-8.35, 0.023, -15.846], [-3.801, 0.052, -15.844], [-4.951, 1.493, -14.82], [-7.193, 4.366, -14.823], [-0.348, 1.48, -14.821], [-2.686, 4.377, -14.817], [-1.516, 0.014, -13.941], [-1.511, 2.921, -13.927], [-6.074, 0.016, -13.9], [-6.066, 2.926, -13.849], [-3.748, 1.423, -13.21], [-8.396, 4.421, -13.209], [-8.319, 1.497, -13.187], [-3.823, 4.354, -13.177], [-1.531, 1.654, -10.992], [-4.546, 1.662, -10.994], [-7.579, 1.636, -10.987], [-1.507, 4.217, -10.964], [-7.606, 4.205, -10.97], [-4.575, 4.231, -10.961], [-3.008, 2.957, -10.771], [-6.077, 2.932, -10.802], [-0.032, 2.91, -10.773], [-1.518, 0.038, -10.06], [-4.557, 0.051, -10.036], [-7.592, 0.02, -10.037], [0.0, 0.06, -9.023], [-3.035, 0.054, -9.021], [-6.075, 0.058, -9.016], [-6.076, 2.907, -8.895], [-3.04, 2.91, -8.873], [-9.114, 2.901, -8.874], [-1.519, 2.935, -7.824], [-4.562, 2.937, -7.831], [-7.591, 2.933, -7.832], [0.0, 5.755, -7.047], [-3.038, 5.755, -7.046], [-6.076, 5.756, -7.039], [-7.593, 4.551, -6.997], [-1.518, 4.553, -6.99], [-4.559, 4.553, -6.991], [-1.519, 1.34, -6.889], [-7.592, 1.341, -6.89], [-4.559, 1.343, -6.892], [-3.039, 0.155, -5.063], [0.002, 0.154, -5.064], [-6.076, 0.155, -5.06], [-3.038, 2.77, -4.931], [0.0, 2.77, -4.931], [-6.076, 2.77, -4.931], [-1.519, 1.561, -4.864], [-7.596, 1.561, -4.864], [-4.557, 1.561, -4.864], [-3.038, 4.38, -4.054], [0.0, 4.38, -4.054], [-6.076, 4.38, -4.054], [-1.519, 4.423, -3.02], [-7.596, 4.423, -3.02], [-4.557, 4.423, -3.02], [-1.519, 1.426, -2.931], [-7.596, 1.426, -2.931], [-4.557, 1.426, -2.931], [0.0, 1.469, -1.897], [-6.076, 1.469, -1.897], [-3.038, 1.469, -1.897], [-1.519, 4.288, -1.087], [-7.596, 4.288, -1.087], [-4.557, 4.288, -1.087], [0.0, 3.079, -1.02], [-6.076, 3.079, -1.02], [-3.038, 3.079, -1.02], [0.0, 5.69, -0.913], [-6.076, 5.69, -0.913], [-3.038, 5.69, -0.913], [-1.519, 4.504, 0.913], [-7.596, 4.504, 0.913], [-4.557, 4.504, 0.913], [-1.519, 1.308, 1.02], [-7.596, 1.308, 1.02], [-4.557, 1.308, 1.02], [0.0, 0.099, 1.087], [-6.076, 0.099, 1.087], [-3.038, 0.099, 1.087], [-1.519, 2.918, 1.897], [-7.596, 2.918, 1.897], [-4.557, 2.918, 1.897], [0.0, 2.961, 2.931], [-6.076, 2.961, 2.931], [-3.038, 2.961, 2.931], [0.0, 5.772, 3.02], [-6.076, 5.772, 3.02], [-3.038, 5.772, 3.02], [-7.596, 0.006, 4.054], [-4.557, 0.006, 4.054], [-1.519, 0.006, 4.054], [0.0, 2.826, 4.864], [-6.076, 2.826, 4.864], [-3.038, 2.826, 4.864], [-7.596, 1.616, 4.931], [-4.557, 1.616, 4.931], [-1.519, 1.616, 4.931], [-7.594, 4.232, 5.064], [-4.558, 4.231, 5.061], [-1.52, 4.232, 5.064], [-3.04, 3.044, 6.889], [0.004, 3.044, 6.89], [-6.072, 3.041, 6.894], [-3.039, 5.638, 6.995], [-6.074, 5.64, 6.993], [0.002, 5.638, 6.995], [-4.558, 4.437, 7.042], [-1.517, 4.438, 7.045], [-7.593, 4.437, 7.049], [-3.041, 1.45, 7.823], [-9.108, 1.45, 7.826], [-6.073, 1.448, 7.832], [-1.52, 1.484, 8.866], [-4.554, 1.471, 8.887], [-7.592, 1.474, 8.88], [-4.557, 4.328, 9.022], [-1.515, 4.322, 9.02], [-7.592, 4.328, 9.026], [-3.035, 4.359, 10.035], [-6.073, 4.331, 10.054], [-9.112, 4.356, 10.058], [-1.489, 1.477, 10.759], [-4.567, 1.444, 10.787], [-7.62, 1.44, 10.783], [-0.018, 0.178, 10.961], [-3.019, 0.177, 10.974], [-3.049, 2.737, 10.987], [-6.062, 0.147, 10.985], [-6.074, 2.716, 10.995], [-9.11, 2.743, 11.002], [-7.123, 0.054, 13.149], [-7.243, 2.985, 13.183], [-2.661, 2.933, 13.256], [-2.598, 5.805, 13.258], [-4.909, 1.488, 13.884], [-0.339, 1.492, 13.907], [-4.917, 4.401, 13.943], [-0.331, 4.399, 13.94], [-8.268, 0.041, 14.793], [-6.065, 2.918, 14.811], [-1.471, 2.926, 14.857], [-3.792, 0.048, 14.867], [-7.176, 4.362, 15.858], [-2.611, 4.382, 15.866], [-7.173, 1.462, 15.87], [-2.625, 1.466, 15.886], [-0.315, 0.132, 16.685], [-4.889, 0.137, 16.726], [-0.355, 3.037, 16.718], [-4.916, 3.036, 16.692], [-8.315, 1.569, 17.665], [-3.761, 1.592, 17.674], [-6.051, 4.472, 17.662], [-1.481, 4.498, 17.663], [-7.167, 0.112, 18.657], [-2.6, 0.13, 18.657], [-7.186, 3.013, 18.656], [-2.634, 3.036, 18.651], [-0.328, 1.694, 19.493], [-4.881, 1.69, 19.501], [-0.355, 4.596, 19.498], [-4.913, 4.597, 19.491], [-8.317, 3.135, 20.481], [-3.759, 3.142, 20.476], [-6.038, 0.229, 20.484], [-1.474, 0.236, 20.487], [-7.155, 1.679, 21.444], [-2.612, 1.68, 21.446], [-7.199, 4.583, 21.446], [-2.627, 4.581, 21.444]]}, "structure_relaxed_in_r2scan": {"lattice_angstrom": [[0.0, 5.808, 0.0], [-9.115, 0.0, 0.0], [3.47, 0.293, 38.136]], "species": ["Pd", "Pd", "Pd", "Pd", "B", "B", "B", "B", "Pd", "Pd", "Pd", "Pd", "Pd", "Pd", "Pd", "Pd", "O", "O", "O", "O", "O", "O", "Ga", "Ga", "Ga", "Ga", "Ga", "Ga", "O", "O", "O", "O", "O", "O", "Ga", "Ga", "Ga", "Ga", "Ga", "Ga", "O", "O", "O", "O", "O", "O", "O", "O", "O", "O", "O", "O", "Ga", "Ga", "Ga", "Ga", "Ga", "Ga", "O", "O", "O", "O", "O", "O", "Ga", "Ga", "Ga", "Ga", "Ga", "Ga", "O", "O", "O", "O", "O", "O", "O", "O", "O", "O", "O", "O", "Ga", "Ga", "Ga", "Ga", "Ga", "Ga", "O", "O", "O", "O", "O", "O", "Ga", "Ga", "Ga", "Ga", "Ga", "Ga", "O", "O", "O", "O", "O", "O", "O", "O", "O", "O", "O", "O", "Ga", "Ga", "Ga", "Ga", "Ga", "Ga", "O", "O", "O", "O", "O", "O", "Ga", "Ga", "Ga", "Ga", "Ga", "Ga", "O", "O", "O", "O", "O", "O", "Pd", "Pd", "Pd", "Pd", "Pd", "Pd", "Pd", "Pd", "B", "B", "B", "B", "Pd", "Pd", "Pd", "Pd", "Pd", "Pd", "Pd", "Pd", "B", "B", "B", "B", "Pd", "Pd", "Pd", "Pd", "Pd", "Pd", "Pd", "Pd", "B", "B", "B", "B", "Pd", "Pd", "Pd", "Pd"], "cartesian_positions_angstrom": [[-3.767, 2.922, -15.825], [-8.324, 2.929, -15.838], [-8.366, 0.018, -15.838], [-3.808, 0.03, -15.838], [-4.949, 1.47, -14.841], [-7.193, 4.377, -14.844], [-0.356, 1.465, -14.809], [-2.674, 4.378, -14.805], [-1.528, 0.024, -13.91], [-1.495, 2.931, -13.913], [-6.082, 0.024, -13.906], [-6.064, 2.927, -13.894], [-3.754, 1.435, -13.223], [-8.385, 4.424, -13.221], [-8.308, 1.508, -13.178], [-3.836, 4.352, -13.174], [-1.541, 1.654, -10.944], [-4.555, 1.669, -10.932], [-7.561, 1.633, -10.948], [-1.502, 4.216, -10.918], [-7.596, 4.2, -10.912], [-4.589, 4.238, -10.927], [-3.016, 2.962, -10.803], [-6.075, 2.933, -10.778], [-0.024, 2.906, -10.814], [-1.52, 0.037, -10.042], [-4.56, 0.053, -10.013], [-7.592, 0.019, -10.015], [-0.001, 0.058, -8.99], [-3.037, 0.05, -8.987], [-6.077, 0.055, -8.974], [-6.075, 2.91, -8.858], [-3.044, 2.921, -8.868], [-9.11, 2.896, -8.874], [-1.518, 2.935, -7.85], [-4.554, 2.938, -7.828], [-7.6, 2.934, -7.834], [-0.003, 5.752, -7.045], [-3.035, 5.749, -7.044], [-6.077, 5.749, -7.034], [-7.598, 4.545, -6.961], [-1.517, 4.543, -6.965], [-4.557, 4.547, -6.952], [-1.52, 1.343, -6.872], [-7.596, 1.341, -6.867], [-4.556, 1.341, -6.868], [-3.036, 0.162, -5.037], [-0.001, 0.162, -5.037], [-6.077, 0.162, -5.034], [-3.038, 2.77, -4.931], [0.0, 2.77, -4.931], [-6.076, 2.77, -4.931], [-1.519, 1.561, -4.864], [-7.596, 1.561, -4.864], [-4.557, 1.561, -4.864], [-3.038, 4.38, -4.054], [0.0, 4.38, -4.054], [-6.076, 4.38, -4.054], [-1.519, 4.423, -3.02], [-7.596, 4.423, -3.02], [-4.557, 4.423, -3.02], [-1.519, 1.426, -2.931], [-7.596, 1.426, -2.931], [-4.557, 1.426, -2.931], [0.0, 1.469, -1.897], [-6.076, 1.469, -1.897], [-3.038, 1.469, -1.897], [-1.519, 4.288, -1.087], [-7.596, 4.288, -1.087], [-4.557, 4.288, -1.087], [0.0, 3.079, -1.02], [-6.076, 3.079, -1.02], [-3.038, 3.079, -1.02], [0.0, 5.69, -0.913], [-6.076, 5.69, -0.913], [-3.038, 5.69, -0.913], [-1.519, 4.504, 0.913], [-7.596, 4.504, 0.913], [-4.557, 4.504, 0.913], [-1.519, 1.308, 1.02], [-7.596, 1.308, 1.02], [-4.557, 1.308, 1.02], [0.0, 0.099, 1.087], [-6.076, 0.099, 1.087], [-3.038, 0.099, 1.087], [-1.519, 2.918, 1.897], [-7.596, 2.918, 1.897], [-4.557, 2.918, 1.897], [0.0, 2.961, 2.931], [-6.076, 2.961, 2.931], [-3.038, 2.961, 2.931], [0.0, 5.772, 3.02], [-6.076, 5.772, 3.02], [-3.038, 5.772, 3.02], [-7.596, 0.006, 4.054], [-4.557, 0.006, 4.054], [-1.519, 0.006, 4.054], [0.0, 2.826, 4.864], [-6.076, 2.826, 4.864], [-3.038, 2.826, 4.864], [-7.596, 1.616, 4.931], [-4.557, 1.616, 4.931], [-1.519, 1.616, 4.931], [-7.599, 4.225, 5.037], [-4.56, 4.224, 5.034], [-1.52, 4.225, 5.037], [-3.044, 3.047, 6.866], [-0.001, 3.044, 6.872], [-6.081, 3.045, 6.87], [-3.041, 5.648, 6.958], [-6.084, 5.649, 6.954], [-0.006, 5.651, 6.965], [-4.563, 4.446, 7.035], [-1.521, 4.443, 7.043], [-7.602, 4.444, 7.047], [-3.043, 1.451, 7.829], [-9.119, 1.451, 7.847], [-6.088, 1.448, 7.834], [-1.531, 1.493, 8.864], [-4.564, 1.47, 8.858], [-7.598, 1.471, 8.875], [-4.565, 4.336, 8.977], [-1.525, 4.328, 8.987], [-7.602, 4.336, 8.992], [-3.047, 4.363, 10.011], [-6.08, 4.334, 10.024], [-9.122, 4.357, 10.042], [-1.504, 1.482, 10.795], [-4.576, 1.447, 10.779], [-7.621, 1.434, 10.813], [-0.034, 0.183, 10.907], [-3.036, 0.185, 10.913], [-3.075, 2.743, 10.938], [-6.06, 0.144, 10.946], [-6.076, 2.716, 10.932], [-9.111, 2.744, 10.958], [-7.079, 0.05, 13.161], [-7.211, 2.972, 13.204], [-2.619, 2.905, 13.224], [-2.571, 5.797, 13.25], [-4.874, 1.476, 13.905], [-0.333, 1.483, 13.911], [-4.858, 4.382, 13.916], [-0.303, 4.388, 13.912], [-8.264, 0.037, 14.785], [-6.009, 2.938, 14.819], [-1.455, 2.944, 14.844], [-3.752, 0.028, 14.872], [-7.141, 4.384, 15.826], [-2.578, 4.386, 15.864], [-7.176, 1.485, 15.819], [-2.623, 1.483, 15.859], [-0.288, 0.122, 16.697], [-4.86, 0.12, 16.741], [-0.337, 3.026, 16.722], [-4.913, 3.018, 16.721], [-8.289, 1.569, 17.653], [-3.738, 1.58, 17.674], [-6.034, 4.47, 17.661], [-1.441, 4.488, 17.673], [-7.143, 0.121, 18.627], [-2.568, 0.133, 18.633], [-7.176, 3.02, 18.636], [-2.629, 3.046, 18.625], [-0.299, 1.678, 19.504], [-4.855, 1.667, 19.52], [-0.339, 4.575, 19.522], [-4.908, 4.58, 19.506], [-8.294, 3.125, 20.486], [-3.749, 3.136, 20.473], [-6.029, 0.223, 20.476], [-1.452, 0.232, 20.475], [-7.129, 1.68, 21.435], [-2.574, 1.687, 21.41], [-7.184, 4.582, 21.436], [-2.62, 4.584, 21.411]]}}, {"contact_face": "(011)", "contact_strains_percent": [-3.3, -3.6], "area_angstrom2": 52.9, "formula": "B16Ga48O72Pd40", "electron_barrier_eV": 0.78, "hole_barrier_eV": 3.4, "interface_energy_J_per_m2": 1.43, "k_mesh": [6, 4, 1], "largest_force_eV_per_angstrom": 0.02, "relaxation_settled": true, "thickest_mixed_layer_angstrom": 0.0, "contact_atoms": 56, "contact_atoms_over_3.6_angstrom_from_the_semiconductors": 42, "structure_from_the_learned_potential": {"lattice_angstrom": [[0.0, 5.808, 0.0], [-9.115, 0.0, 0.0], [3.853, 2.553, 38.127]], "species": ["Pd", "Pd", "Pd", "Pd", "B", "B", "B", "B", "Pd", "Pd", "Pd", "Pd", "Pd", "Pd", "Pd", "Pd", "O", "O", "O", "O", "O", "O", "Ga", "Ga", "Ga", "Ga", "Ga", "Ga", "O", "O", "O", "O", "O", "O", "Ga", "Ga", "Ga", "Ga", "Ga", "Ga", "O", "O", "O", "O", "O", "O", "O", "O", "O", "O", "O", "O", "Ga", "Ga", "Ga", "Ga", "Ga", "Ga", "O", "O", "O", "O", "O", "O", "Ga", "Ga", "Ga", "Ga", "Ga", "Ga", "O", "O", "O", "O", "O", "O", "O", "O", "O", "O", "O", "O", "Ga", "Ga", "Ga", "Ga", "Ga", "Ga", "O", "O", "O", "O", "O", "O", "Ga", "Ga", "Ga", "Ga", "Ga", "Ga", "O", "O", "O", "O", "O", "O", "O", "O", "O", "O", "O", "O", "Ga", "Ga", "Ga", "Ga", "Ga", "Ga", "O", "O", "O", "O", "O", "O", "Ga", "Ga", "Ga", "Ga", "Ga", "Ga", "O", "O", "O", "O", "O", "O", "Pd", "Pd", "Pd", "Pd", "Pd", "Pd", "Pd", "Pd", "B", "B", "B", "B", "Pd", "Pd", "Pd", "Pd", "Pd", "Pd", "Pd", "Pd", "B", "B", "B", "B", "Pd", "Pd", "Pd", "Pd", "Pd", "Pd", "Pd", "Pd", "B", "B", "B", "B", "Pd", "Pd", "Pd", "Pd"], "cartesian_positions_angstrom": [[-8.361, 2.929, -15.864], [-3.816, 2.921, -15.863], [-3.807, 0.037, -15.852], [-8.353, 0.01, -15.848], [-4.968, 1.505, -14.827], [-0.357, 1.494, -14.819], [-7.211, 4.38, -14.821], [-2.701, 4.392, -14.819], [-1.524, 0.05, -13.942], [-1.526, 2.959, -13.929], [-6.083, 0.049, -13.902], [-6.083, 2.956, -13.853], [-3.761, 1.456, -13.219], [-8.408, 4.453, -13.206], [-8.332, 1.524, -13.183], [-3.837, 4.383, -13.18], [-1.53, 1.654, -10.993], [-4.546, 1.662, -10.994], [-7.578, 1.637, -10.985], [-1.507, 4.217, -10.966], [-7.606, 4.205, -10.971], [-4.574, 4.23, -10.963], [-6.077, 2.931, -10.801], [-3.007, 2.957, -10.772], [-0.032, 2.91, -10.773], [-1.517, 0.038, -10.061], [-4.557, 0.051, -10.038], [-7.592, 0.019, -10.037], [-3.035, 0.054, -9.022], [0.0, 0.06, -9.023], [-6.074, 0.058, -9.017], [-6.076, 2.909, -8.895], [-3.04, 2.911, -8.874], [-9.113, 2.901, -8.874], [-7.591, 2.934, -7.832], [-1.519, 2.936, -7.825], [-4.562, 2.938, -7.831], [0.001, 5.756, -7.047], [-3.038, 5.756, -7.046], [-6.076, 5.757, -7.04], [-7.593, 4.552, -6.997], [-1.517, 4.554, -6.991], [-4.559, 4.553, -6.991], [-4.559, 1.344, -6.892], [-1.519, 1.34, -6.889], [-7.592, 1.342, -6.89], [-3.039, 0.155, -5.063], [0.002, 0.154, -5.064], [-6.076, 0.155, -5.06], [-3.038, 2.77, -4.931], [0.0, 2.77, -4.931], [-6.076, 2.77, -4.931], [-1.519, 1.561, -4.864], [-7.596, 1.561, -4.864], [-4.557, 1.561, -4.864], [-3.038, 4.38, -4.054], [0.0, 4.38, -4.054], [-6.076, 4.38, -4.054], [-1.519, 4.423, -3.02], [-7.596, 4.423, -3.02], [-4.557, 4.423, -3.02], [-1.519, 1.426, -2.931], [-7.596, 1.426, -2.931], [-4.557, 1.426, -2.931], [0.0, 1.469, -1.897], [-6.076, 1.469, -1.897], [-3.038, 1.469, -1.897], [-1.519, 4.288, -1.087], [-7.596, 4.288, -1.087], [-4.557, 4.288, -1.087], [0.0, 3.079, -1.02], [-6.076, 3.079, -1.02], [-3.038, 3.079, -1.02], [0.0, 5.69, -0.913], [-6.076, 5.69, -0.913], [-3.038, 5.69, -0.913], [-1.519, 4.504, 0.913], [-7.596, 4.504, 0.913], [-4.557, 4.504, 0.913], [-1.519, 1.308, 1.02], [-7.596, 1.308, 1.02], [-4.557, 1.308, 1.02], [0.0, 0.099, 1.087], [-6.076, 0.099, 1.087], [-3.038, 0.099, 1.087], [-1.519, 2.918, 1.897], [-7.596, 2.918, 1.897], [-4.557, 2.918, 1.897], [0.0, 2.961, 2.931], [-6.076, 2.961, 2.931], [-3.038, 2.961, 2.931], [0.0, 5.772, 3.02], [-6.076, 5.772, 3.02], [-3.038, 5.772, 3.02], [-7.596, 0.006, 4.054], [-4.557, 0.006, 4.054], [-1.519, 0.006, 4.054], [0.0, 2.826, 4.864], [-6.076, 2.826, 4.864], [-3.038, 2.826, 4.864], [-7.596, 1.616, 4.931], [-4.557, 1.616, 4.931], [-1.519, 1.616, 4.931], [-7.595, 4.232, 5.064], [-4.557, 4.232, 5.061], [-1.52, 4.232, 5.065], [-3.039, 3.043, 6.891], [0.002, 3.045, 6.89], [-6.074, 3.042, 6.892], [-6.074, 5.639, 6.991], [-0.001, 5.639, 6.992], [-3.04, 5.64, 6.998], [-4.558, 4.437, 7.04], [-7.596, 4.438, 7.047], [-1.52, 4.438, 7.048], [-6.071, 1.448, 7.828], [0.001, 1.45, 7.826], [-3.039, 1.452, 7.832], [-7.592, 1.474, 8.872], [-1.519, 1.483, 8.875], [-4.557, 1.476, 8.889], [-4.558, 4.324, 9.018], [-1.518, 4.323, 9.024], [-7.597, 4.328, 9.024], [-3.04, 4.366, 10.04], [-6.075, 4.333, 10.041], [0.0, 4.348, 10.064], [-7.626, 1.43, 10.77], [-1.489, 1.476, 10.775], [-4.556, 1.454, 10.792], [-6.058, 0.155, 10.964], [-3.029, 0.181, 10.97], [-0.009, 0.169, 10.97], [-3.058, 2.747, 10.985], [-6.088, 2.718, 10.994], [-9.102, 2.731, 10.994], [-6.768, 5.807, 13.18], [-2.277, 2.853, 13.181], [-2.195, 5.732, 13.203], [-6.84, 2.924, 13.229], [-4.517, 1.422, 13.864], [-4.518, 4.33, 13.904], [-9.077, 1.42, 13.926], [-9.079, 4.328, 13.937], [-3.385, 5.804, 14.82], [-1.132, 2.884, 14.815], [-7.904, 5.793, 14.818], [-5.631, 2.875, 14.835], [-2.24, 4.37, 15.852], [-6.79, 4.343, 15.851], [-6.781, 1.454, 15.866], [-2.236, 1.449, 15.865], [-9.045, 5.691, 16.692], [-4.502, 5.688, 16.694], [-9.091, 2.786, 16.688], [-4.521, 2.781, 16.703], [-3.364, 4.245, 17.654], [-7.927, 4.239, 17.65], [-1.09, 1.341, 17.656], [-5.655, 1.338, 17.662], [-2.216, 5.705, 18.642], [-6.776, 5.699, 18.644], [-2.244, 2.799, 18.647], [-6.802, 2.8, 18.648], [-9.053, 4.131, 19.481], [-4.495, 4.134, 19.485], [-9.08, 1.229, 19.486], [-4.526, 1.225, 19.488], [-3.378, 2.684, 20.473], [-7.932, 2.688, 20.476], [-1.09, 5.59, 20.467], [-5.654, 5.591, 20.473], [-2.222, 4.149, 21.43], [-6.766, 4.143, 21.438], [-2.239, 1.242, 21.436], [-6.812, 1.24, 21.438]]}, "structure_relaxed_in_r2scan": {"lattice_angstrom": [[0.0, 5.808, 0.0], [-9.115, 0.0, 0.0], [3.847, 2.565, 38.133]], "species": ["Pd", "Pd", "Pd", "Pd", "B", "B", "B", "B", "Pd", "Pd", "Pd", "Pd", "Pd", "Pd", "Pd", "Pd", "O", "O", "O", "O", "O", "O", "Ga", "Ga", "Ga", "Ga", "Ga", "Ga", "O", "O", "O", "O", "O", "O", "Ga", "Ga", "Ga", "Ga", "Ga", "Ga", "O", "O", "O", "O", "O", "O", "O", "O", "O", "O", "O", "O", "Ga", "Ga", "Ga", "Ga", "Ga", "Ga", "O", "O", "O", "O", "O", "O", "Ga", "Ga", "Ga", "Ga", "Ga", "Ga", "O", "O", "O", "O", "O", "O", "O", "O", "O", "O", "O", "O", "Ga", "Ga", "Ga", "Ga", "Ga", "Ga", "O", "O", "O", "O", "O", "O", "Ga", "Ga", "Ga", "Ga", "Ga", "Ga", "O", "O", "O", "O", "O", "O", "O", "O", "O", "O", "O", "O", "Ga", "Ga", "Ga", "Ga", "Ga", "Ga", "O", "O", "O", "O", "O", "O", "Ga", "Ga", "Ga", "Ga", "Ga", "Ga", "O", "O", "O", "O", "O", "O", "Pd", "Pd", "Pd", "Pd", "Pd", "Pd", "Pd", "Pd", "B", "B", "B", "B", "Pd", "Pd", "Pd", "Pd", "Pd", "Pd", "Pd", "Pd", "B", "B", "B", "B", "Pd", "Pd", "Pd", "Pd", "Pd", "Pd", "Pd", "Pd", "B", "B", "B", "B", "Pd", "Pd", "Pd", "Pd"], "cartesian_positions_angstrom": [[-8.382, 2.936, -15.838], [-3.838, 2.948, -15.828], [-3.786, 0.043, -15.834], [-8.352, 0.026, -15.846], [-4.967, 1.491, -14.848], [-0.368, 1.487, -14.81], [-7.215, 4.393, -14.846], [-2.682, 4.406, -14.802], [-1.511, 0.037, -13.902], [-1.542, 2.938, -13.917], [-6.068, 0.028, -13.917], [-6.088, 2.943, -13.895], [-3.772, 1.446, -13.227], [-8.4, 4.429, -13.222], [-8.311, 1.511, -13.188], [-3.842, 4.361, -13.168], [-1.534, 1.655, -10.943], [-4.558, 1.67, -10.934], [-7.566, 1.634, -10.948], [-1.496, 4.216, -10.92], [-7.598, 4.201, -10.911], [-4.594, 4.237, -10.929], [-6.079, 2.934, -10.777], [-3.014, 2.962, -10.818], [-0.02, 2.907, -10.8], [-1.518, 0.037, -10.042], [-4.562, 0.053, -10.016], [-7.593, 0.02, -10.014], [-3.038, 0.05, -8.99], [-0.0, 0.058, -8.988], [-6.077, 0.056, -8.975], [-6.077, 2.91, -8.857], [-3.043, 2.921, -8.877], [-9.109, 2.898, -8.867], [-7.598, 2.935, -7.829], [-1.521, 2.936, -7.85], [-4.552, 2.938, -7.834], [-0.003, 5.752, -7.044], [-3.036, 5.75, -7.045], [-6.076, 5.749, -7.034], [-7.598, 4.547, -6.959], [-1.518, 4.543, -6.965], [-4.556, 4.546, -6.956], [-4.556, 1.343, -6.869], [-1.521, 1.344, -6.873], [-7.595, 1.34, -6.865], [-3.037, 0.162, -5.036], [-0.002, 0.162, -5.037], [-6.076, 0.162, -5.034], [-3.038, 2.77, -4.931], [0.0, 2.77, -4.931], [-6.076, 2.77, -4.931], [-1.519, 1.561, -4.864], [-7.596, 1.561, -4.864], [-4.557, 1.561, -4.864], [-3.038, 4.38, -4.054], [0.0, 4.38, -4.054], [-6.076, 4.38, -4.054], [-1.519, 4.423, -3.02], [-7.596, 4.423, -3.02], [-4.557, 4.423, -3.02], [-1.519, 1.426, -2.931], [-7.596, 1.426, -2.931], [-4.557, 1.426, -2.931], [0.0, 1.469, -1.897], [-6.076, 1.469, -1.897], [-3.038, 1.469, -1.897], [-1.519, 4.288, -1.087], [-7.596, 4.288, -1.087], [-4.557, 4.288, -1.087], [0.0, 3.079, -1.02], [-6.076, 3.079, -1.02], [-3.038, 3.079, -1.02], [0.0, 5.69, -0.913], [-6.076, 5.69, -0.913], [-3.038, 5.69, -0.913], [-1.519, 4.504, 0.913], [-7.596, 4.504, 0.913], [-4.557, 4.504, 0.913], [-1.519, 1.308, 1.02], [-7.596, 1.308, 1.02], [-4.557, 1.308, 1.02], [0.0, 0.099, 1.087], [-6.076, 0.099, 1.087], [-3.038, 0.099, 1.087], [-1.519, 2.918, 1.897], [-7.596, 2.918, 1.897], [-4.557, 2.918, 1.897], [0.0, 2.961, 2.931], [-6.076, 2.961, 2.931], [-3.038, 2.961, 2.931], [0.0, 5.772, 3.02], [-6.076, 5.772, 3.02], [-3.038, 5.772, 3.02], [-7.596, 0.006, 4.054], [-4.557, 0.006, 4.054], [-1.519, 0.006, 4.054], [0.0, 2.826, 4.864], [-6.076, 2.826, 4.864], [-3.038, 2.826, 4.864], [-7.596, 1.616, 4.931], [-4.557, 1.616, 4.931], [-1.519, 1.616, 4.931], [-7.596, 4.225, 5.037], [-4.558, 4.224, 5.034], [-1.517, 4.225, 5.037], [-3.038, 3.046, 6.865], [0.002, 3.042, 6.873], [-6.078, 3.043, 6.869], [-6.077, 5.648, 6.956], [-0.0, 5.651, 6.965], [-3.035, 5.648, 6.959], [-4.557, 4.445, 7.034], [-7.598, 4.444, 7.045], [-1.516, 4.442, 7.045], [-6.081, 1.448, 7.834], [0.002, 1.45, 7.85], [-3.034, 1.451, 7.83], [-7.59, 1.464, 8.876], [-1.524, 1.487, 8.869], [-4.556, 1.476, 8.858], [-4.556, 4.33, 8.975], [-1.518, 4.328, 8.989], [-7.595, 4.336, 8.99], [-3.04, 4.365, 10.015], [-6.071, 4.332, 10.015], [0.0, 4.348, 10.043], [-7.618, 1.423, 10.816], [-1.497, 1.478, 10.803], [-4.553, 1.452, 10.777], [-6.04, 0.149, 10.927], [-3.036, 0.185, 10.911], [-0.021, 0.168, 10.921], [-3.067, 2.752, 10.95], [-6.076, 2.715, 10.934], [-9.098, 2.73, 10.943], [-6.763, 5.825, 13.17], [-2.294, 2.867, 13.186], [-2.201, 5.757, 13.219], [-6.829, 2.933, 13.23], [-4.515, 1.434, 13.894], [-4.534, 4.35, 13.92], [-9.06, 1.439, 13.918], [-9.092, 4.34, 13.902], [-3.386, 5.793, 14.844], [-1.12, 2.89, 14.808], [-7.921, 5.778, 14.805], [-5.635, 2.885, 14.851], [-2.248, 4.351, 15.844], [-6.817, 4.333, 15.836], [-6.763, 1.428, 15.83], [-2.22, 1.441, 15.836], [-9.046, 5.704, 16.701], [-4.488, 5.707, 16.73], [-9.093, 2.793, 16.697], [-4.542, 2.802, 16.733], [-3.367, 4.252, 17.667], [-7.944, 4.245, 17.656], [-1.087, 1.344, 17.657], [-5.671, 1.344, 17.659], [-2.206, 5.699, 18.629], [-6.778, 5.689, 18.619], [-2.262, 2.786, 18.621], [-6.816, 2.797, 18.63], [-9.052, 4.142, 19.502], [-4.492, 4.155, 19.511], [-9.09, 1.25, 19.513], [-4.548, 1.242, 19.504], [-3.386, 2.689, 20.464], [-7.924, 2.694, 20.476], [-1.081, 5.596, 20.474], [-5.668, 5.597, 20.475], [-2.211, 4.139, 21.4], [-6.776, 4.148, 21.434], [-2.265, 1.233, 21.402], [-6.823, 1.237, 21.433]]}}], "notes_on_the_results": {"notes": ["the search could add or remove atoms at the chemical potentials given, as if from a reservoir, and the interface energy includes what that gained; had the two crystals been their only source, with pure elements left over, the same cells would give 1.69 J/m², or less if those elements reacted in turn", "the valence edge is the highest level on the k-mesh, without spin–orbit coupling, so the gap and the hole barrier may be a little over this method's converged values"]}, "run_times": ["structure search with the learned potential PET-MAD, 2 runs (176 atoms): 690 to 819 s each on 16 vCPUs (AMD EPYC).", "r²SCAN relaxation, 2 runs (176 atoms): 263 to 269 s each on 16 vCPUs (AMD EPYC).", "r²SCAN single point (176 atoms): 1,261 s on 16 vCPUs (AMD EPYC).", "r²SCAN single point (176 atoms): 654 s on 16 vCPUs (AMD EPYC)."]}